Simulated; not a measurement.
{"formula": "SrRhNpO6", "space_group": "P-31c", "property": "orbital make-up of the electronic states", "method": {"name": "r²SCAN, with Löwdin's projections of the states", "program": "our DFT code", "known_error": "In our tests on 61 crystals, our DFT code and VASP agreed within 0.05 eV on a centre and 1 point on a share nine times in ten, but another choice of orbitals often changes a share by 10 to 60% of itself, and typically moves a centre by 0.1 eV, or by 0.3 for an early metal's d and 0.7 for a metal's p."}, "notes": ["Our DFT code projects the states on free atoms' orbitals, made orthogonal by Löwdin's method, and our own script averages over energy, so counts and shares are approximate.", "A shell's centre is the mean energy of the middle 80% of its filled states, over all its element's atoms, and its marks are the means around their 10% and 90% points. Its count includes its share of the bonds, so a formally empty shell has one too.", "What a shell has below the lowest energy that is counted, as in the 2s bands of N, O and F, is left out, so its count can be short.", "Energies are from the valence-band top, and states are counted down to −12 eV. A shell may have gaps between its marks, so its centre is a mean and needn't be a level. Weight in a distant band can pull a mark far out, and the centre too.", "In reality the 5f states of Np are much changed by spin–orbit coupling and by correlation, which are left out, so their figures are only a rough guide.", "The shares of the highest filled and the lowest empty state are means over any states that are degenerate with them. Those within 0.3 eV can differ, since a flatter band nearby can outweigh that state.", "The rest of the states lies in shells that aren't named, such as most elements' outer s, or in no orbital, as between the atoms. Most metals' empty p shells aren't projected on, so their neighbours' counts and shares take in part of that weight.", "The empty d shell of Sr is projected on for the shares, and not for the counts.", "The d shells of Sr and Np are wide enough to take in part of the neighbours' states, so their weight in the filled states can be too high.", "The remaining notes are on the crystal's structure and ground state.", "The ground state's two gaps alone don't show whether spin–orbit coupling has inverted the bands.", "Where empty 5f levels set the gap, that in r²SCAN can be far narrower than a hybrid functional's, and we haven't tested it against measurement.", "With spin–orbit coupling a gap in r²SCAN is usually too narrow, unless the bands are inverted, so it needn't be nearer the real one than the gap without."], "values": {"filled_shells": {"Rh 4d": {"electrons_per_atom": 7.1, "centre_eV": -2.75, "lower_mark_eV": -5.6, "upper_mark_eV": -0.3}, "Np 6d": {"electrons_per_atom": 1.7, "centre_eV": -4.72, "lower_mark_eV": -5.7, "upper_mark_eV": -2.6}, "Np 5f": {"electrons_per_atom": 3.5, "centre_eV": -2.72, "lower_mark_eV": -4.6, "upper_mark_eV": -0.5}, "O 2p": {"electrons_per_atom": 4.6, "centre_eV": -3.47, "lower_mark_eV": -5.4, "upper_mark_eV": -1.3}}, "shares_within_0.3_eV_of_the_valence_band_top_percent": {"Rh 4d": 45, "O 2p": 42, "Np 5f": 8, "Sr 4d": 1, "Np 6d": 1, "the rest": 2}, "shares_within_0.3_eV_of_the_conduction_band_bottom_percent": {"Np 5f": 95, "Rh 4d": 4, "O 2p": 1}, "shares_of_the_highest_filled_state_percent": {"O 2p": 48, "Rh 4d": 39, "Np 5f": 10, "the rest": 3}, "shares_of_the_lowest_empty_state_percent": {"Np 5f": 99, "O 2p": 1}}, "structure": {"cell": {"a": 5.224, "c": 11.218}, "sites": [["Sr", "2b", 0, 0, 0], ["Rh", "2c", "1/3", "2/3", 0.25], ["Np", "2d", "2/3", "1/3", 0.25], ["O", "12i", -0.0014, 0.3573, 0.6486]], "relaxed_in": "r²SCAN", "starting_structure": "a calculated one from the Alexandria database"}, "ground_state": {"method": "r²SCAN", "program": "our DFT code", "energy_above_hull_meV_per_atom": 116, "magnetic_order": "none"}, "run_times": {"this_property": ["Our DFT code, r²SCAN single point with density of states, 2 runs (18 atoms, 147 k-points, 720-point k-mesh for the density of states): 27 to 34 s each on 16 vCPUs (Intel Xeon).", "Of these, the runs added for the analysis of the shells (methods run: r²SCAN) used 7.2 vCPU-minutes.", "Of these, the runs added for the analysis of the band edges (methods run: r²SCAN) used 9.1 vCPU-minutes.", "A calculation may also rest on runs that weren't added for it."]}}